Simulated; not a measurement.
{"formula": "Cs2La10Co2I17", "space_group": "C2/m", "property": "Bader charges", "method": {"name": "r²SCAN+rVV10, with Bader's analysis of the density", "program": "our DFT code", "known_error": "In our tests on over 100 crystals, our DFT code's and VASP's mean charges of an element differed by 0.01 e in the median, and by about 0.3 e at most, in perchlorates, where our DFT code's match a calculation with all the electrons."}, "notes": ["Sites are numbered by element in the order of the structure's list, and are given only where an element's atoms differ by 0.05 e or more.", "A Bader charge is not an oxidation state: in a salt it's usually smaller, and in an alloy it also counts how the atoms share the space.", "Our own script averages the atoms' charges, and gives any maximum of the density on a bond between two like atoms of a non-metal or metalloid to those atoms.", "The values leave out spin–orbit coupling.", "The remaining notes are on the crystal's structure and ground state.", "r²SCAN+rVV10 can choose the wrong magnetic order, or give one to a crystal that really has none."], "caution": "The crystal's structure or ground state is in some doubt; see the notes after the results.", "values": {"mean_charges_e": {"Cs": 0.87, "La": 1.45, "Co": -2.05, "I": -0.72}, "charges_of_unlike_sites_e": {"La1": 1.27, "La2": 1.33, "La3": 1.56, "La4": 1.55}, "mean_basin_volumes_Å3": {"Cs": 45.3, "La": 25.0, "Co": 29.4, "I": 51.3}}, "structure": {"cell": {"a": 13.892, "b": 19.122, "c": 9.675, "beta": 94.78}, "sites": [["Cs", "4g", 0, 0.3303, 0], ["La", "4i", 0.0722, 0, 0.665], ["La", "4i", 0.2005, 0, 0.1994], ["La", "4i", 0.3349, 0, 0.5629], ["La", "8j", 0.1393, 0.1545, 0.431], ["Co", "4i", 0.1502, 0, 0.4262], ["I", "2a", 0, 0, 0], ["I", "4i", 0.2863, 0, 0.8776], ["I", "4i", 0.4382, 0, 0.2724], ["I", "8j", 0.0724, 0.1735, 0.7423], ["I", "8j", 0.1393, 0.3313, 0.4165], ["I", "8j", 0.2257, 0.1677, 0.1379]], "relaxed_in": "r²SCAN+rVV10", "starting_structure": "a calculated one from the Open Quantum Materials Database"}, "ground_state": {"method": "r²SCAN+rVV10", "program": "our DFT code", "energy_above_hull_meV_per_atom": 0, "magnetic_order": "antiferromagnetic"}, "notes_on_the_results": {"notes": ["The remaining notes are on the crystal's structure and ground state.", "The ground state's band edges weren't searched for again with spin–orbit coupling, so its gap with that may be too wide.", "In r²SCAN+rVV10, a gap as narrow as this crystal's is often half the real one, or less."]}, "run_times": {"this_property": ["Our DFT code, r²SCAN+rVV10 single point with Bader charges (62 atoms, 48 k-points, spin-polarised): 15 min on 32 vCPUs (Intel Xeon)."]}}